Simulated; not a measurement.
{"formula": "Rb2U3TaO12", "space_group": "C2/m", "property": "effective masses", "method": {"name": "r²SCAN+U without spin–orbit coupling or phonons, as the bare bands' conductivity masses, averaged over each edge's carriers at 300 K", "program": "The DFT code and BoltzTraP2 26.3.1"}, "notes": ["A carrier's mass is the harmonic mean over directions.", "The distance to the next band is the least at one k-point, among the states within 0.1 eV of the edge.", "The moments are held in their order, which a real crystal may have lost at 300 K. Another order, even of nearly the same energy, can halve or double a heavy mass.", "Values are capped at 50 mₑ. A heavier mass is only rough, and the interpolation's noise can make it far too light.", "These masses can depend strongly on the U, and with the same U two codes differed by a quarter in one of our tests. Real carriers in such a crystal may hop as small polarons, which are left out.", "In reality an actinide's 5f bands are much changed by spin–orbit coupling and by correlation, which are left out, so the figures for any edge that is made of them are only a rough guide.", "The remaining notes are on the crystal's structure and ground state.", "The ground state's moments on uranium are the spins alone, without the orbital moments that spin–orbit coupling brings. The real moments on uranium, and their order, may be quite different, or they may vanish.", "In our tests on UO₂, CeO₂ and CeF₃, the gap in r²SCAN+U was about 1 to 3 eV too narrow (against the measured gaps in Chen and Kaltsoyannis, J. Phys. Chem. C 126, 11426, 2022; Lukens et al., Chemical Science, 2023; and Itoh et al., Journal of Luminescence, 2009).", "With spin–orbit coupling a gap in r²SCAN+U is usually too narrow, so it needn't be nearer the real one than the gap without.", "r²SCAN+U can choose the wrong magnetic order, or give one to a crystal that really has none.", "With a U, an order of the f orbitals can distort a crystal far more than it really does."], "caution": "Some of these results are doubtful; see the notes after them.", "values": {"electron_mass_mₑ": 35, "electron_masses_by_direction_mₑ": {"along b": 12, "at 20° from the normal to the ab plane": "over 50", "at 20° from a": "over 50"}, "electron_density_of_states_mass_mₑ": 22, "effective_density_of_conduction_states_at_300_K_per_cm3": 2.6e+21, "distance_to_the_next_conduction_band_of_its_spin_eV": 0.0, "hole_mass_mₑ": "over 50", "hole_masses_by_direction_mₑ": {"at 21° from the normal to the ab plane": "over 50", "along b": "over 50", "along [10−1]": "over 50"}, "hole_density_of_states_mass_mₑ": 21, "effective_density_of_valence_states_at_300_K_per_cm3": 2.4e+21, "distance_to_the_next_valence_band_of_its_spin_eV": 0.98}, "structure": {"cell": {"a": 13.18, "b": 7.933, "c": 7.624, "beta": 123.57}, "sites": [["Rb", "4i", 0.3426, 0, 0.061], ["U", "2a", 0, 0, 0], ["U", "4f", 0.25, 0.25, 0.5], ["Ta", "2c", 0, 0, 0.5], ["O", "4i", 0.0632, 0, 0.803], ["O", "4i", 0.3162, 0, 0.5635], ["O", "8j", 0.1208, 0.1774, 0.558], ["O", "8j", 0.1335, 0.1965, 0.1849]], "relaxed_in": "r²SCAN+U (U = 1 eV on uranium)", "starting_structure": "a calculated one from the Alexandria database"}, "ground_state": {"method": "r²SCAN+U", "program": "dft", "energy_above_hull_meV_per_atom": 44, "magnetic_order": "antiferromagnetic", "kind_of_order_is_decided_in_this_method": false}, "notes_on_the_results": {"notes": ["Electrons: 11.9 mₑ along b, 1900 at 20° from the normal to the ab plane and 4800 at 20° from a, with a harmonic mean of 35.4. Their density-of-states mass, with all bands and valleys, is 21.9 mₑ. At the edge's own wavevector, the next band of its spin lies 0.02 eV higher. Among the states within 0.1 eV of the edge, that vertical distance falls to zero.", "Holes: 610 mₑ at 21° from the normal to the ab plane, 1800 along b and over 100000 along [10−1], with a harmonic mean of 1400. Their density-of-states mass, with all bands and valleys, is 21.1 mₑ. At the edge's own wavevector, the next band of its spin lies 1.04 eV lower. Among the states within 0.1 eV of the edge, that vertical distance falls to about 0.98 eV.", "The gap of these bands, 1.44 eV, is well under HSE06's, 2.86, so their edges may be other states than the real ones, or have other shapes.", "The magnetic cell is twice as large as the crystal's primitive cell. That folds the bands, so the next band can be the same one, brought from another wavevector.", "A check of the slopes at some points suggests that the interpolation makes the electrons about 12% too heavy.", "The remaining notes are on the crystal's structure and ground state.", "The crystal's relaxation began in space group R-3m with 18 atoms in the primitive cell, and didn't keep that symmetry.", "The magnetic order is undecided, since the lowest states are too close to rank with confidence. The spins lie 7.6 Å or more apart and hardly couple, so they would be paramagnetic at all but the lowest temperatures.", "The ground state's band edges weren't searched for again with spin–orbit coupling, so its gap with that may be too wide."], "on_the_method": {"known_error": "We have no test on magnets or on bands as narrow as its electrons' and holes', whose masses depend strongly on the functional and the U, and whose real carriers often hop as small polarons."}}, "run_times": {"this_property": ["r²SCAN+U single point with band energies, 5 runs (36 atoms, 64 k-points, spin-polarised): from 1.8 min (bands at 1 k-point) to 11 min (bands at 320 k-points) on 16 vCPUs (Intel Xeon), summing to 28 min.", "BoltzTraP2, band interpolation and Boltzmann transport (36 atoms, 22 bands, 33 irreducible k-points): 4 s on 4 vCPUs (AMD EPYC).", "Together these used 7.5 vCPU-hours."]}}